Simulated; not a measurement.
{"formula": "Ca2(PO4)Cl", "space_group": "Pbcm", "property": "refractive index and optical absorption", "method": {"name": "r²SCAN by independent particles, moved to HSE06's gap, without excitons, local fields, phonons or spin–orbit coupling", "program": "dft", "known_error": "In our tests on 54 crystals with direct gaps over 1.2 eV, it missed the refractive index measured below the gap by 3% on average, while Abbe numbers were about a quarter too high, and absorption near the edge was often only half the measured."}, "notes": ["The onsets share the error of HSE06's gap. In our tests on 19 crystals other than halides to which it gave over 6 eV, HSE06 missed the measured gap, mostly an edge of absorption, by 0.65 eV on average, and was usually too narrow.", "The remaining notes are on the crystal's structure and ground state.", "The gap in r²SCAN is typically 20 to 30% too narrow, by our tests."], "structure": {"cell": {"a": 6.169, "b": 6.984, "c": 10.798}, "sites": [["Ca", "4c", 0.1323, 0.25, 0], ["Ca", "4d", 0.37, 0.5286, 0.25], ["P", "4c", 0.6358, 0.25, 0], ["O", "8e", 0.217, 0.576, 0.0231], ["O", "8e", 0.4878, 0.2284, 0.6151], ["Cl", "4d", 0.0124, 0.2878, 0.25]], "relaxed_in": "r²SCAN", "starting_structure": "a measured one from the Crystallography Open Database"}, "values": {"refractive_index_at_long_wavelengths": 1.69, "electronic_permittivity": 2.87, "refractive_index_at_589_nm": 1.71, "refractive_index_at_589_nm_by_polarisation": {"along a": 1.71, "along b": 1.7, "along c": 1.72}, "birefringence_at_long_wavelengths": 0.016, "birefringence_at_589_nm": 0.016, "abbe_number": 62, "onset_of_direct_absorption_at_1_per_μm_eV": 7.16, "onset_above_band_gap_eV": 0.14, "onset_of_direct_absorption_at_10_per_μm_eV": 8.13, "direct_absorption_at_589_nm_per_μm": 0, "efficiency_of_an_ideal_solar_cell_0.5_μm_thick_by_direct_absorption_percent": 0.0}, "measured": ["Measured: refractive index 1.663 (at 589 nm, middle principal value).", "Measured: refractive index 1.67 (at 589 nm, greatest principal value).", "Measured: refractive index 1.665 (chlor-spodiosite, at 589 nm, middle principal value).", "Measured: refractive index 1.649 (chlor-spodiosite, at 589 nm, least principal value)."], "ground_state": {"method": "r²SCAN", "program": "dft", "energy_above_hull_meV_per_atom": 0, "magnetic_order": "none"}, "notes_on_the_results": {"notes": ["Every transition is moved up by 0.85 eV, which makes the least direct gap 7.02 eV, as in HSE06. That is also its band gap, to within 0.02 eV.", "The transition across r²SCAN's least direct gap, at Γ, is allowed: its Kane energy 2|p|²/m is 1.42 eV, as a mean over polarisations (0.00 along a, 4.2 along b and 0.00 along c).", "Some polarisation reaches 1 per μm at 7.04 eV, and at 7.79 eV all of them do, a spread of 0.74 eV. By axis, it is first reached at 7.79 eV along a, 7.04 eV along b and 7.63 eV along c.", "Up to 14 eV, the mean ε₂, smoothed, has a peak of 5.1 at 9.8 eV."]}, "run_times": {"this_property": ["HSE06 single point with band energies (32 atoms, 18 k-points, bands at 7 k-points): 48 s on 16 vCPUs (AMD EPYC).", "r²SCAN single point with independent-particle optics, 2 runs (32 atoms, 36 k-points): 41 s (1 k-point for the optics, 107 empty bands) and 9.8 min (145 empty bands) on 4 vCPUs (AMD EPYC).", "Together these used 55 vCPU-minutes."]}}